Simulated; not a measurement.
{"guest": "N", "face": "TiN(100)", "about": "N in place of Ti, from the face inwards. That bears on whether it gathers at the face of a growing film of TiN, or is buried in it.", "method": "Plane-wave PAW DFT in VASP 6.6.1, with its usual datasets at 450 eV. rev-vdW-DF2 made the structures, from the proposals of the learned potential PET-MAD. RPBE, BEEF-vdW and r²SCAN+rVV10 are single points on those, with all lengths scaled to each one's own lattice. The face is an ideal one, in a small cell with no other defect, and energies are electronic unless they say otherwise. The slab is Ti48N48, 10.6 Å thick with its lowest 32 atoms held, in a cell of 0.72 nm² by 24.1 Å. Its k-mesh is 3×3 for structures and 4×4 shifted for energies, which are extrapolated from a Gaussian smearing of 0.2 eV, and have a dipole correction. The slab's runs have no spin, and each state was tested for a magnet from one start in rev-vdW-DF2. Against rev-vdW-DF2's, lengths are +1.1% in RPBE, +0.6% in BEEF-vdW, +0.0% in r²SCAN+rVV10. The guest is counted from NH3 less 3/2 H2, in the gas, and the atom that it replaces from solid Ti, which needn't be in equilibrium with this compound.", "search": "One Ti atom was replaced in each of 3 of its planes. At each site, PET-MAD relaxed 32 starts up to 1.5 Å off the site, and DFT the lowest one or two that stayed within 2.4 Å of it and left the other atoms on theirs. Any structure in which whole planes of the film had slid was set aside, even if lower, since these values are for the unfaulted film. The guest may be lower between the atoms, on top of the face, or where a neighbour has filled the site, none of which is sought here, and nor is any barrier.", "known_errors": ["Our check against measurements, mostly quoted ones, had only lone atoms in pure metals, with no halogen and only two on a lattice site. It added the interstitials' zero-point energies. For the deepest H's energy against the enthalpy of solution in the bulk, in 14 cases (H), rev-vdW-DF2 was off by a mean 0.11 eV (24% of their mean size), and by 21% in the changes between them, which met our mark. The first figure is 42% in RPBE, 52% in BEEF-vdW and 23% in r²SCAN+rVV10. For the face's state against the deepest, beside the enthalpy of segregation, in 15 cases (C, S, Si and H), rev-vdW-DF2 was off by a mean 0.29 eV (23% of their mean size), and by 56% in the changes between them, which missed our mark. The first figure is 25% in RPBE, 25% in BEEF-vdW and 30% in r²SCAN+rVV10. Those on a lattice site were off by 0.70 eV (50%) and 0.75 eV (79%), against measurements that we had marked beforehand as weak.", "In random samples, the differences between a case's states and tops moved by a mean 0.01 eV (1% of their mean size) and at most 0.10 eV, in 174 cases, with two more k-points each way in rev-vdW-DF2. Lone atoms' formation energies then moved by a mean 0.01 eV (1% of their mean size) and at most 0.14 eV, in 171 cases. The Bader charges' grid wasn't tested.", "Our DFT code, a second code with its own datasets, differed on the energies between states and tops by a mean 0.02 eV (1% of their mean size) and at most 0.14 eV, in 122 cases, and in r²SCAN+rVV10 by a mean 0.02 eV (1% of their mean size) and at most 0.15 eV, in 122 cases. It didn't repeat the formation energies.", "On lattice sites, a larger slab moved those differences in rev-vdW-DF2 by a mean 0.11 eV (13% of their mean size) and at most 0.53 eV, in 18 cases, and the formation energies by a mean 0.09 eV (5% of their mean size) and at most 0.59 eV, in 20 cases.", "Between the atoms, a larger slab moved those differences in rev-vdW-DF2 by a mean 0.08 eV (4% of their mean size) and at most 0.37 eV, in 9 cases, and the formation energies by a mean 0.05 eV (4% of their mean size) and at most 0.20 eV, in 9 cases.", "With three times the starts, on the same potential, 1 of 119 states and 1 of 15 tops were new or over 0.05 eV lower."], "sites": [{"site_under_the_outermost_atoms_Å": 0.2, "the_guest_lies": "beside or over the vacancy, rather than in it", "formation_energy_eV": {"rev-vdW-DF2": 6.89, "RPBE": 6.68, "BEEF-vdW": 6.5, "r²SCAN+rVV10": 6.89, "range": "0.39 eV, 6% of their mean size", "signs": "agree"}, "energy_over_that_at_4.2_Å_eV": {"rev-vdW-DF2": -0.83, "RPBE": -0.82, "BEEF-vdW": -0.83, "r²SCAN+rVV10": -0.79, "range": "0.04 eV, 5% of their mean size", "signs": "agree"}, "in_rev-vdW-DF2": {"move_off_the_site_Å": 1.24, "height_over_the_clean_face's_outermost_atoms_Å": 0.04, "nearest_neighbours_Å": {"N": [1.31], "Ti": [2.15, 2.21, 2.21]}, "bader_charge_e": -0.58, "largest_move_of_a_film_atom_Å": 0.5, "it_and_its_neighbours_Å": "N 0.00 0.00 0.04; N 1.28 0.00 0.31; Ti 0.82 0.00 -1.94; Ti 0.82 2.04 -0.12; Ti 0.82 -2.04 -0.12"}}, {"site_under_the_outermost_atoms_Å": 2.2, "the_guest_lies": "beside or over the vacancy, rather than in it", "formation_energy_eV": {"rev-vdW-DF2": 5.22, "RPBE": 5.0, "BEEF-vdW": 4.87, "r²SCAN+rVV10": 5.04, "range": "0.35 eV, 7% of their mean size", "signs": "agree"}, "energy_over_that_at_4.2_Å_eV": {"rev-vdW-DF2": -2.5, "RPBE": -2.5, "BEEF-vdW": -2.46, "r²SCAN+rVV10": -2.64, "range": "0.18 eV, 7% of their mean size", "signs": "agree"}, "in_rev-vdW-DF2": {"move_off_the_site_Å": 1.7, "height_over_the_clean_face's_outermost_atoms_Å": -0.5, "nearest_neighbours_Å": {"N": [1.43], "Ti": [2.06, 2.06, 2.06, 2.06]}, "bader_charge_e": -0.96, "largest_move_of_a_film_atom_Å": 0.93, "it_and_its_neighbours_Å": "N 0.00 0.00 -0.50; N 0.00 0.00 0.93; Ti 0.00 -2.03 -0.15; Ti -2.03 0.00 -0.15; Ti 0.00 2.03 -0.15; Ti 2.03 0.00 -0.15"}}, {"site_under_the_outermost_atoms_Å": 4.2, "the_guest_lies": "beside or over the vacancy, rather than in it", "formation_energy_eV": {"rev-vdW-DF2": 7.72, "RPBE": 7.5, "BEEF-vdW": 7.33, "r²SCAN+rVV10": 7.68, "range": "0.39 eV, 5% of their mean size", "signs": "agree"}, "in_rev-vdW-DF2": {"move_off_the_site_Å": 1.3, "height_over_the_clean_face's_outermost_atoms_Å": -2.95, "nearest_neighbours_Å": {"N": [1.36], "Ti": [2.13, 2.13, 2.13, 2.13]}, "bader_charge_e": -0.73, "largest_move_of_a_film_atom_Å": 0.55, "it_and_its_neighbours_Å": "N 0.00 0.00 -2.95; N 0.00 0.00 -1.59; Ti 2.01 0.00 -2.25; Ti 0.00 -2.01 -2.25; Ti 0.00 2.01 -2.25; Ti -2.01 0.00 -2.25"}}], "doubts": ["Some of these results are doubtful; see the notes after them."], "notes_on_the_results": {"doubts": ["The state at 0.2 Å isn't the lowest that was found. A structure with the guest over 2.4 Å from the site lies 1.47 eV lower, in rev-vdW-DF2 on the structures' mesh, and such structures weren't sought for themselves.", "The state at 4.2 Å may be a magnet, as its test with spin gave no usable energy."]}, "run_times": ["rev-vdW-DF2 single points on a crystal at several volumes in VASP, 2 runs (2 atoms): 486 to 539 s each on 16 vCPUs (AMD EPYC).", "RPBE single points on a crystal at several volumes in VASP, 2 runs (2 atoms): 38 to 63 s each on 16 vCPUs (AMD EPYC).", "BEEF-vdW single points on a crystal at several volumes in VASP, 2 runs (2 atoms): 399 to 542 s each on 16 vCPUs (AMD EPYC).", "r²SCAN+rVV10 single points on a crystal at several volumes in VASP, 2 runs (2 atoms): 128 to 160 s each on 16 vCPUs (AMD EPYC).", "a search with the learned potential PET-MAD, 4 runs (96 atoms): 50 to 135 s each on 16 vCPUs (AMD EPYC, Intel Xeon).", "rev-vdW-DF2 relaxation of a slab in VASP, with the learned potential PET-MAD choosing the steps, 8 runs (96 atoms): 1,913 to 4,461 s each on 16 vCPUs (AMD EPYC, Intel Xeon).", "rev-vdW-DF2 single point on a slab in VASP, with Bader's charges by critic2, 4 runs (96 atoms): 1,087 to 1,806 s each on 16 vCPUs (AMD EPYC, Intel Xeon).", "RPBE, BEEF-vdW and r²SCAN+rVV10 single points on a slab in VASP, 4 runs (96 atoms): 4,590 to 7,408 s each on 16 vCPUs (AMD EPYC, Intel Xeon).", "rev-vdW-DF2 test for spin in VASP, 4 runs (96 atoms): 2,410 to 16,120 s each on 16 vCPUs (AMD EPYC, Intel Xeon).", "rev-vdW-DF2 relaxation of a molecule, and its single points in four functionals, in VASP, 2 runs (2 to 4 atoms): 132 to 197 s each on 16 vCPUs (AMD EPYC, Intel Xeon)."]}